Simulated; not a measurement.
{"formula": "C10H10BiBr5N2", "space_group": "P-1", "property": "Bader charges", "method": {"name": "r²SCAN+rVV10, with Bader's analysis of the density", "program": "our DFT code", "known_error": "In our tests on over 100 crystals, our DFT code's and VASP's mean charges of an element differed by 0.01 e in the median, and by about 0.3 e at most, in perchlorates, where our DFT code's match a calculation with all the electrons."}, "notes": ["Sites are numbered by element in the order of the structure's list, and are given only where an element's atoms differ by 0.05 e or more.", "A Bader charge is not an oxidation state: in a salt it's usually smaller, and in an alloy it also counts how the atoms share the space.", "Our own script averages the atoms' charges, and gives any maximum of the density on a bond between two like atoms of a non-metal or metalloid to those atoms.", "The values leave out spin–orbit coupling."], "caution": "The crystal's structure or ground state is in some doubt; see the notes after the results.", "values": {"mean_charges_e": {"N": -1.35, "H": 0.22, "Bi": 1.52, "C": 0.21, "Br": -0.62}, "charges_of_unlike_sites_e": {"H1": 0.17, "H2": 0.12, "H3": 0.16, "H4": 0.14, "H5": 0.13, "H6": 0.5, "H7": 0.13, "H8": 0.5, "H9": 0.15, "H10": 0.17, "C1": 0.49, "C2": 0.01, "C3": 0.02, "C4": 0.04, "C5": 0.01, "C6": 0.5, "C7": 0.02, "C8": 0.48, "C9": 0.04, "C10": 0.5, "Br1": -0.6, "Br2": -0.63, "Br3": -0.61, "Br4": -0.59, "Br5": -0.67}, "mean_basin_volumes_Å3": {"N": 13.3, "H": 4.8, "Bi": 22.1, "C": 10.6, "Br": 39.8}}, "structure": {"cell": {"a": 8.44, "b": 10.18, "c": 11.13, "alpha": 113.22, "beta": 101.46, "gamma": 99.74}, "sites": [["N", "2i", 0.1501, 0.2307, 0.4442], ["N", "2i", 0.2698, 0.3633, 0.1288], ["H", "2i", 0.0537, 0.954, 0.6339], ["H", "2i", 0.0831, 0.691, 0.7894], ["H", "2i", 0.0759, 0.1744, 0.0631], ["H", "2i", 0.2131, 0.8188, 0.4876], ["H", "2i", 0.2117, 0.5725, 0.6812], ["H", "2i", 0.2149, 0.1705, 0.3842], ["H", "2i", 0.3229, 0.7086, 0.355], ["H", "2i", 0.3349, 0.3042, 0.0686], ["H", "2i", 0.35, 0.4184, 0.5259], ["H", "2i", 0.4607, 0.5553, 0.1986], ["Bi", "2i", 0.4336, 0.9346, 0.1565], ["C", "2i", 0.0036, 0.8377, 0.562], ["C", "2i", 0.0159, 0.6089, 0.3883], ["C", "2i", 0.0365, 0.3703, 0.2137], ["C", "2i", 0.0894, 0.7593, 0.4789], ["C", "2i", 0.1052, 0.523, 0.2978], ["C", "2i", 0.1216, 0.2923, 0.1299], ["C", "2i", 0.1449, 0.4575, 0.6138], ["C", "2i", 0.2257, 0.3745, 0.5291], ["C", "2i", 0.261, 0.5916, 0.2936], ["C", "2i", 0.3411, 0.5089, 0.2075], ["Br", "2i", 0.1331, 0.8756, 0.216], ["Br", "2i", 0.2565, 0.9943, 0.9241], ["Br", "2i", 0.3688, 0.6368, 0.965], ["Br", "2i", 0.3781, 0.1217, 0.6468], ["Br", "2i", 0.5021, 0.2474, 0.3434]], "relaxed_in": "r²SCAN+rVV10", "starting_structure": "a measured one from the Crystallography Open Database"}, "ground_state": {"method": "r²SCAN+rVV10", "program": "our DFT code", "energy_above_hull_meV_per_atom": 162, "magnetic_order": "none"}, "notes_on_the_results": {"notes": ["The basins leave out 3% of the cell, where the density is under 0.001 electrons per bohr³.", "The remaining notes are on the crystal's structure and ground state.", "In our tests on crystals of molecules, so narrow a gap in r²SCAN+rVV10 was typically 25 to 40% narrower than HSE06's, which may itself be too narrow."]}, "run_times": {"this_property": ["Our DFT code, r²SCAN+rVV10 single point with Bader charges (56 atoms, 60 k-points): 61 s on 16 vCPUs (AMD EPYC)."]}}